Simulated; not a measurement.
{"formula": "YAgSn2Se4", "space_group": "P2/m", "property": "Seebeck coefficient against doping and temperature", "of": {"carriers": "holes"}, "method": {"name": "Boltzmann equation at a constant relaxation time, on r²SCAN's bands with spin–orbit coupling and without rVV10", "program": "The DFT code and BoltzTraP2 26.3.1", "known_error": "In our tests on 18 doped crystals with gaps under 1 eV in r²SCAN, it missed 76 measured coefficients by 24 μV/K in the median, and nine in ten by under 100."}, "notes": ["Each mass is that of one parabolic band with as many holes and the same conductivity or Seebeck coefficient. Those are of the holes alone, and count the undoped crystal's own among them.", "The values without an axis are for grains of all orientations side by side. In so low a symmetry the axes are the conductivity's principal ones, which are found anew at each doping and temperature.", "While one sign of carrier conducts, the coefficient depends on how the relaxation time changes with energy, and not on its length. The second set of values has scattering in proportion to the density of states, which in doped crystals missed measurements by more, nearly always falling short, and sometimes had the wrong sign.", "The highest power factor is sought among the dopings of 10¹⁷ to 10²¹ per cm³ that give the coefficient the carriers' own sign, and leave the Fermi level within 0.5 eV of the gap.", "Doping only moves the Fermi level in the static crystal's bands, which is crude at 10²¹ per cm³. Phonon drag and polarons are left out, and whether the crystal can be so doped or so heated isn't calculated.", "The remaining notes are on the crystal's structure and ground state.", "r²SCAN+rVV10 puts Cu's and Ag's filled d levels too high, so such a compound's gap is typically 0.6 to 1.1 eV too narrow, and can close."], "caution": "Some of these results are doubtful; see the notes after them.", "structure": {"cell": {"a": 7.089, "b": 4.146, "c": 7.337, "beta": 109.34}, "sites": [["Ag", "1a", 0, 0, 0], ["Y", "1e", 0.5, 0.5, 0], ["Sn", "1f", 0, 0.5, 0.5], ["Sn", "1g", 0.5, 0, 0.5], ["Se", "2m", 0.259, 0, 0.7625], ["Se", "2n", 0.2474, 0.5, 0.2353]], "relaxed_in": "r²SCAN+rVV10", "starting_structure": "a calculated one from the Alexandria database"}, "values": {"net_doping_per_cm3": [1e+18, 1e+19, 1e+20, 1e+21], "seebeck_coefficient_microvolt_per_K": {"300 K": [530, 336, 162, 44], "600 K": [598, 435, 243, 82], "900 K": [164, 408, 288, 109]}, "seebeck_coefficient_with_scattering_by_density_of_states_microvolt_per_K": {"300 K": [411, 228, 102, 24], "600 K": [512, 357, 180, 58], "900 K": [143, 353, 236, 86]}, "seebeck_coefficient_by_axis_microvolt_per_K": {"best conducting": {"300 K": [529, 336, 164, 44], "600 K": [623, 437, 245, 81], "900 K": [-64, 454, 288, 107]}, "second": {"300 K": [548, 351, 166, 38], "600 K": [560, 434, 240, 74], "900 K": [392, 330, 282, 103]}, "third": {"300 K": [506, 313, 151, 56], "600 K": [615, 432, 246, 96], "900 K": [411, 462, 300, 122]}}, "conductivity_over_relaxation_time_1e18_per_ohm_m_s": {"300 K": [0.078, 0.78, 7.3, 59], "600 K": [0.073, 0.69, 6.7, 57], "900 K": [0.36, 0.73, 6.2, 54]}, "conductivity_over_relaxation_time_by_axis_1e18_per_ohm_m_s": {"best conducting": {"300 K": [0.1, 1.0, 9.8, 81], "600 K": [0.096, 0.92, 9.0, 77], "900 K": [0.55, 0.94, 8.3, 72]}, "second": {"300 K": [0.08, 0.8, 8.1, 62], "600 K": [0.08, 0.75, 7.3, 58], "900 K": [0.37, 0.83, 6.6, 54]}, "third": {"300 K": [0.052, 0.5, 4.1, 35], "600 K": [0.042, 0.4, 3.8, 35], "900 K": [0.16, 0.41, 3.6, 34]}}, "undoped_seebeck_coefficient_microvolt_per_K": {"300 K": 77, "600 K": 112, "900 K": 92}, "undoped_seebeck_coefficient_with_scattering_by_density_of_states_microvolt_per_K": {"300 K": -368, "600 K": 9, "900 K": 83}, "undoped_seebeck_coefficient_by_axis_microvolt_per_K": {"best conducting": {"300 K": -421, "600 K": -204, "900 K": -139}, "second": {"300 K": 620, "600 K": 495, "900 K": 352}, "third": {"300 K": 622, "600 K": 506, "900 K": 379}}, "undoped_conductivity_over_relaxation_time_1e18_per_ohm_m_s": {"300 K": 9.8e-06, "600 K": 0.021, "900 K": 0.35}, "undoped_conductivity_over_relaxation_time_by_axis_1e18_per_ohm_m_s": {"best conducting": {"300 K": 1.5e-05, "600 K": 0.034, "900 K": 0.56}, "second": {"300 K": 9e-06, "600 K": 0.019, "900 K": 0.34}, "third": {"300 K": 5e-06, "600 K": 0.0086, "900 K": 0.15}}, "undoped_carriers_of_each_sign_per_cm3": {"300 K": 65000000000000.0, "600 K": 1.7e+17, "900 K": 3.3e+18}, "fermi_level_below_the_valence_band_top_eV": {"300 K": [-0.08, -0.02, 0.06, 0.24], "600 K": [-0.23, -0.11, 0.02, 0.23], "900 K": [-0.31, -0.23, -0.05, 0.21]}, "conductivity_mass_in_electron_masses": {"300 K": [0.36, 0.36, 0.38, 0.48], "600 K": [0.41, 0.41, 0.42, 0.5], "900 K": [0.45, 0.45, 0.46, 0.53]}, "seebeck_mass_in_electron_masses": {"300 K": [1.3, 1.4, 1.5, 1.5], "600 K": [1.5, 1.5, 1.5, 1.4], "900 K": [1.4, 1.4, 1.4, 1.3]}, "highest_power_factor_over_relaxation_time_1e10_W_per_m_K2_s": {"300 K": 20, "600 K": 49, "900 K": 74}, "doping_at_that_power_factor_per_cm3": {"300 K": 2e+20, "600 K": 3e+20, "900 K": 5e+20}, "seebeck_coefficient_at_that_power_factor_microvolt_per_K": {"300 K": 128, "600 K": 151, "900 K": 166}, "gap_of_these_bands_eV": 0.64}, "ground_state": {"method": "r²SCAN+rVV10", "program": "dft", "energy_above_hull_meV_per_atom": 87, "magnetic_order": "none"}, "notes_on_the_results": {"notes": ["The undoped crystal's own electrons and holes change the coefficient by 10 μV/K or more up to 10¹⁸ per cm³ at 600 K and up to 10¹⁹ at 900 K, and the second set's often at heavier doping and lower temperature too. Those values hang on the gap, and on giving electrons and holes the same relaxation time. r²SCAN usually makes a gap too narrow. HSE06 gives these bands a gap of 0.90 eV.", "The bands have a gap of 0.64 eV, against a gap of 0.67 eV without spin–orbit coupling.", "Within 0.3 eV of their top, the valence bands have maxima at the zone-boundary point k = (0, 0.5, 0) (one valley) and at a point near k = (0, 0.16, 0.5) (2 valleys, 0.02 eV lower). Here k is in the reciprocal axes of the conventional cell. Valleys with a barrier of under 15 meV between them count as one. Where two bands cross, the interpolation can make the crossing look like a valley.", "The sums count the calculated bands' states within 1.2 eV of the band edges, with BoltzTraP2's limit on the Fermi function's argument (fd._FD_XMAX) set to 60. For the second set, our script finds the mean squared velocity at each energy in bins of 0.005 meV, on up to eight randomly shifted k-meshes.", "BoltzTraP2 interpolated the bands from 668 k-points that symmetry leaves distinct, and misses further points near the edges by about 2 meV. As a check, the sums were repeated with those further points in the interpolation, with other random shifts. That changes the given tables of Seebeck coefficients and conductivities by 1% or less, with a coefficient's size taken as at least 86 μV/K and at most 500.", "The undoped values hang on the gap, and the coefficient above all on the assumption that electrons and holes have the same relaxation time. At 300 K the two sets disagree even in its sign, so the bands alone don't settle it. At 300 K they hold only for a perfect crystal, since a real one's defects can outnumber so few carriers."]}, "run_times": {"this_property": ["r²SCAN single point, 2 runs (8 atoms): 7 s (48 k-points) and 15 s (200 k-points) on 4 vCPUs (AMD EPYC).", "r²SCAN single point with band energies (8 atoms, 120 k-points, bands at 193 k-points): 10 s on 16 vCPUs (AMD EPYC).", "r²SCAN single point with band energies (8 atoms, 120 k-points, bands at 27 k-points): 14 s on 4 vCPUs (AMD EPYC).", "r²SCAN+SOC single point with band energies, 5 runs (8 atoms, 96 k-points): from 26 s (bands at 63 k-points) to 82 s (bands at 267 k-points) on 16 vCPUs (Intel Xeon), summing to 3.8 min.", "BoltzTraP2, band interpolation and Boltzmann transport, 2 runs (8 atoms, 7 bands): 54 s (708 irreducible k-points) and 56 s (668 irreducible k-points) on 4 vCPUs (AMD EPYC).", "BoltzTraP2, band interpolation and search for valleys (8 atoms, 7 bands, 668 irreducible k-points): 31 s on 4 vCPUs (Intel Xeon).", "Together these used 74 vCPU-minutes."]}}